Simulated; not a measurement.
{"formula": "KC3O5N4H", "space_group": "P-1", "property": "elastic stiffness", "method": {"name": "r²SCAN, from the stresses under strains of about 1% with the atoms relaxed, at 0 K", "program": "dft", "known_error": "In our tests of r²SCAN on semiconductors and insulators without moments, the bulk modulus was typically 6% from the measured one (167 crystals), and the shear modulus 4%, mostly too high (57)."}, "notes": ["The constants are the independent ones, in Voigt's notation, with x along a and y in the plane of a and b.", "The first three moduli are a polycrystal's, as Hill's means of Reuss's and Voigt's bounds, and they give the sound speeds and the Debye temperature. The hydrostatic bulk modulus is a single crystal's, in the limit of zero pressure. The minimum conductivity is Cahill's estimate of what vibrations alone would carry in the same solid fully disordered, at high temperature, and isn't the crystal's.", "Cahill's estimate counts every atom, as if the stiff vibrations within a molecule carried heat like the rest, so it may be far too high.", "An elastically stable crystal can still have unstable vibrations.", "The remaining notes are on the crystal's structure and ground state.", "The gap in r²SCAN is typically 20 to 30% too narrow, by our tests."], "structure": {"cell": {"a": 6.815, "b": 7.218, "c": 7.836, "alpha": 85.09, "beta": 82.54, "gamma": 65.01}, "sites": [["K", "2i", 0.1909, 0.1642, 0.4354], ["C", "2i", 0.2376, 0.1319, 0.902], ["C", "2i", 0.3903, 0.3282, 0.8403], ["C", "2i", 0.4876, 0.4552, 0.7418], ["O", "2i", 0.1611, 0.7176, 0.7737], ["O", "2i", 0.1991, 0.5404, 0.4042], ["O", "2i", 0.1983, 0.8244, 0.2863], ["O", "2i", 0.2804, 0.1776, 0.0501], ["O", "2i", 0.4222, 0.7771, 0.6247], ["N", "2i", 0.301, 0.2183, 0.7681], ["N", "2i", 0.2961, 0.6356, 0.3193], ["N", "2i", 0.3556, 0.6583, 0.7106], ["N", "2i", 0.3835, 0.3098, 0.0079], ["H", "2i", 0.1588, 0.0292, 0.9064]], "relaxed_in": "r²SCAN", "starting_structure": "a measured one from the Crystallography Open Database"}, "values": {"bulk_modulus_GPa": 17.5, "shear_modulus_GPa": 8.4, "young_modulus_GPa": 21.7, "poisson_ratio": 0.29, "elastically_stable": true, "elastic_constants_GPa": {"C11": 28.4, "C12": 16.6, "C13": 10.9, "C22": 39.5, "C23": 7.0, "C33": 26.1, "C44": 6.7, "C55": 10.0, "C66": 9.6, "C14": -1.6, "C15": -4.4, "C16": 0.9, "C24": -1.8, "C25": -1.1, "C26": 2.0, "C34": 0.4, "C35": 2.7, "C36": 1.5, "C45": 2.6, "C46": 0.5, "C56": 0.1}, "density_g_per_cm3": 2.04, "hydrostatic_bulk_modulus_GPa": 17.0, "bulk_modulus_bounds_GPa": [17.0, 18.1], "shear_modulus_bounds_GPa": [7.6, 9.2], "universal_anisotropy_index": 1.2, "bulk_over_shear_modulus": 2.09, "young_moduli_along_x_y_z_GPa": [16.4, 29.1, 19.7], "linear_compressibilities_along_x_y_z_per_TPa": [16.9, 14.0, 27.9], "longitudinal_sound_speed_km_per_s": 3.76, "transverse_sound_speed_km_per_s": 2.03, "mean_sound_speed_km_per_s": 2.27, "debye_temperature_K": 292, "minimum_lattice_thermal_conductivity_W_per_m_K": 0.81}, "ground_state": {"method": "r²SCAN", "program": "dft", "energy_above_hull_meV_per_atom": 711, "magnetic_order": "none"}, "run_times": {"this_property": ["r²SCAN relaxation in a fixed cell for the elastic constants, 13 runs (28 atoms, 60 k-points): from 17 s (4 steps) to 43 s (9 steps) on 16 vCPUs (AMD EPYC), summing to 7.2 min."]}}